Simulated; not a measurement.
{"formula": "RbNa2AuO2", "space_group": "Pnnm", "property": "Mössbauer parameters", "of": {"nucleus": "197Au"}, "method": {"name": "r²SCAN", "program": "dft", "known_error": "Those of linear gold(I) were 11 to 38% too small, and those of square-planar gold(III) up to 1.9 mm/s off, most of all where the measured one is near zero."}, "notes": ["Spin–orbit coupling is left out, which can move the gradients at and beside Au. In our tests it moved some heavy elements' by next to nothing, and Bi's in Bi₂Se₃ by over half.", "The line was fitted to shifts from −1.47 to +2.45 mm/s, so one outside that range may be further off.", "The remaining notes are on the crystal's structure and ground state.", "In our tests on compounds of Rh, Ir, Pd, Pt or Au with oxygen or a halogen, the gap in r²SCAN was typically 30 to 50% narrower than HSE06's, which may itself be too wide.", "With spin–orbit coupling a gap in r²SCAN is usually too narrow, so it needn't be nearer the real one than the gap without."], "values": {"sites": {"Au": {"isomer_shift_mm_per_s": null, "quadrupole_splitting_mm_per_s": -5.94, "Vzz_1e21_V_per_m2": -56.0, "asymmetry": 0.0, "Vzz_axis": "towards a neighbouring O"}}}, "structure": {"cell": {"a": 5.631, "b": 9.89, "c": 4.046}, "sites": [["Rb", "2a", 0, 0, 0], ["Na", "4g", 0.4334, 0.2267, 0], ["Au", "2c", 0, 0.5, 0], ["O", "4g", 0.2249, 0.658, 0]], "relaxed_in": "r²SCAN", "starting_structure": "a measured one from the Crystallography Open Database"}, "ground_state": {"method": "r²SCAN", "program": "dft", "energy_above_hull_meV_per_atom": 0, "magnetic_order": "none"}, "notes_on_the_results": {"notes": ["The parameters are for atoms at rest. Velocities are for the γ ray of 77.3 keV. The splitting has the sign of eQVzz, for the ground level's tabulated quadrupole moment Q of +547 mb (Stone, IAEA, INDC(NDS)-0833, 2021).", "At Au the isomer shift comes out as +4.66 mm/s.", "By Löwdin's projections in the DFT code, Au's d orbitals hold 9.52 electrons, and dxy + dx²−y² − (dxz + dyz)/2 − dz² is +0.44, with z along the axis of Vzz. These counts move charge from anions to cations, so they compare only between sites with like neighbours, and to about 0.03 electron. A positive imbalance makes Vzz more positive, but uneven p orbitals, which aren't counted, often outweigh it.", "The isomer shift is against a source in Pt, from the density at the nucleus by a straight line that is fitted to the measured shifts of 12 sites. It misses those by nearly a fifth of their range, so the shift isn't given as a value."]}, "run_times": {"this_property": ["r²SCAN single point with electric field gradients (12 atoms, 168 k-points): 21 s on 4 vCPUs (Intel Xeon).", "r²SCAN single point (12 atoms, 168 k-points): 19 s on 4 vCPUs (AMD EPYC).", "Together these used 2.7 vCPU-minutes."]}}